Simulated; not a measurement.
{"formula": "Ba5NiAu", "space_group": "C2/c", "property": "orbital make-up of the electronic states", "method": {"name": "r²SCAN, with Löwdin's projections of the states", "program": "our DFT code", "known_error": "In our tests on 61 crystals, our DFT code and VASP agreed within 0.05 eV on a centre and 1 point on a share nine times in ten, but another choice of orbitals often changes a share by 10 to 60% of itself, and typically moves a centre by 0.1 eV, or by 0.3 for an early metal's d and 0.7 for a metal's p."}, "notes": ["Our DFT code projects the states on free atoms' orbitals, made orthogonal by Löwdin's method, and our own script averages over energy, so counts and shares are approximate.", "A shell's centre is the mean energy of the middle 80% of its filled states, over all its element's atoms, and its marks are the means around their 10% and 90% points. Its count includes its share of the bonds, so a formally empty shell has one too.", "Energies are from the Fermi level, and states are counted down to −12 eV, or −17 for Ba 5p. A shell may have gaps between its marks, so its centre is a mean and needn't be a level. Weight in a distant band can pull a mark far out, and the centre too.", "Densities of states are of both spins, and are converged to about 5%, except beside narrow peaks and in dips. Those at the Fermi level are averaged over about 0.1 eV, so beside a steep edge they take in its tail.", "The rest of the states lies in shells that aren't named, such as most elements' outer s, or in no orbital, as between the atoms. Most metals' empty p shells aren't projected on, so their neighbours' counts and shares take in part of that weight.", "The empty d shell of Ba is projected on for the shares, and not for the counts.", "The d shell of Ba is wide enough to take in part of the neighbours' states, so its weight at the Fermi level can be too high.", "These states are calculated without spin–orbit coupling, which would split Au 5d and Ba 5p."], "caution": "The crystal's structure or ground state is in some doubt; see the notes after the results.", "values": {"filled_shells": {"Ba 5p": {"electrons_per_atom": 6.0, "centre_eV": -14.52, "lower_mark_eV": -14.8, "upper_mark_eV": -14.3}, "Ni 3d": {"electrons_per_atom": 9.2, "centre_eV": -1.62, "lower_mark_eV": -1.8, "upper_mark_eV": -1.4}, "Au 5d": {"electrons_per_atom": 9.8, "centre_eV": -4.66, "lower_mark_eV": -4.8, "upper_mark_eV": -4.5}}, "states_at_the_fermi_level_per_eV_per_atom": 0.58, "mean_states_per_eV_per_atom_in_ranges_from_the_fermi_level": {"−1.5 to 0 eV": 0.81, "−0.3 to 0 eV": 0.6, "0 to 0.3 eV": 0.93, "0 to 1.5 eV": 1.45}, "shares_at_the_fermi_level_percent": {"Ba 5d": 72, "Ni 3d": 3, "Au 5d": 1, "the rest": 25}, "states_at_the_fermi_level_per_eV_per_atom_of_its_element": {"Ba 5d": 0.59, "Ni 3d": 0.12, "Au 5d": 0.021}}, "structure": {"cell": {"a": 12.004, "b": 10.176, "c": 11.783, "beta": 109.15}, "sites": [["Ba", "4e", 0, 0.7344, 0.25], ["Ba", "8f", 0.1076, 0.3143, 0.1473], ["Ba", "8f", 0.1888, 0.0324, 0.5104], ["Ni", "4c", 0.25, 0.25, 0], ["Au", "4e", 0, 0.0547, 0.25]], "relaxed_in": "r²SCAN", "starting_structure": "a calculated one from the Alexandria database"}, "ground_state": {"method": "r²SCAN", "program": "our DFT code", "energy_above_hull_meV_per_atom": 105, "magnetic_order": "ferromagnetic", "kind_of_order_is_decided_in_this_method": false}, "notes_on_the_results": {"notes": ["Within 1.5 eV of the Fermi level the density of states, per eV and atom and averaged over about 0.1 eV, is highest (3.25) at the lower end of that range. Within 1.5 eV of the Fermi level it is lowest (0.56) at −1.25 eV.", "The remaining notes are on the crystal's structure and ground state.", "The magnetic order is undecided, since a rougher run with opposed spins, which are slight within the atomic spheres, ended near or below parallel spins and wasn't followed up. DFT often gives a metal weak moments that the real one lacks, so this one's may not be real."]}, "run_times": {"this_property": ["Our DFT code, r²SCAN single point with density of states, 4 runs (14 atoms, 100 k-points, 486-point k-mesh for the density of states, spin-polarised): 4.6 to 8.9 min each on 16 vCPUs (Intel Xeon), summing to 26 min.", "Of these, the runs added for the analysis of the shells (methods run: r²SCAN) used 3.8 vCPU-hours.", "Of these, the runs added for the analysis of the Fermi level (methods run: r²SCAN) used 3.2 vCPU-hours.", "A calculation may also rest on runs that weren't added for it."]}}